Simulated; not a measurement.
{"formula": "HfTi3Zn2", "space_group": "P4/mmm", "property": "relaxed structure and formation energy", "method": {"name": "r²SCAN", "program": "dft", "known_error": "On alloys and other crystals with few anions or none in our tests, it missed measured formation enthalpies by 0.05 eV per atom and volumes by 1.5% on average. Its competing phases and elements may have used any of our builds. Put on one zero, their energies agreed within 0.13 meV per atom in nine of ten, but about one magnetic run in fifty ended in another state."}, "notes": ["The values with spin–orbit coupling rest on a further run, with no atom moved and the spins started along c. All the others leave it out.", "The hull is built from a list of measured and predicted phases of these elements, in the same method. Most of those were relaxed by a learned potential and then loosely by DFT, which in a few left the potential's cell as it was.", "In our tests the cohesive energies of 22 transition metals missed by 0.4 eV per atom on average, and a compound carries its elements' errors in proportion.", "The states at the Fermi level are averaged over about 0.1 eV.", "A label such as Ti1 counts that element's sites, in the structure's order.", "The formation energy is relative to hcp Hf, ω-Ti (lower in r²SCAN than its usual form) and hcp Zn.", "r²SCAN can give a metal moments that are too large, or that the real one lacks, and can choose the wrong order."], "caution": "Some of these results are doubtful; see the notes after them.", "values": {"formation_energy_eV_per_atom": -0.133, "energy_above_hull_meV_per_atom": 53, "cohesive_energy_eV_per_atom": 4.03, "band_gap_eV": 0.0, "states_at_fermi_level_per_eV_per_atom": 0.82, "unenhanced_sommerfeld_coefficient_mJ_per_K2_per_mol_of_atoms": 1.94, "density_g_per_cm3": 7.4, "volume_Å3_per_atom": 16.93, "magnetic_order": "ferromagnetic", "kind_of_order_is_decided_in_this_method": false, "net_moment_μB_per_formula_unit": 0.39, "formation_energy_with_spin_orbit_eV_per_atom": -0.136, "band_gap_with_spin_orbit_eV": 0.0, "states_at_fermi_level_with_spin_orbit_per_eV_per_atom": 0.83, "dimensions_of_bonding": 3, "is_polar": false, "nearest_neighbours_Å": {"Ti–Zn": 2.75, "Hf–Ti": 3.0}, "neighbours": {"Hf": "8 Ti at 3.00 Å and 4 Hf at 3.00 Å [cuboctahedron]", "Ti1": "8 Zn at 2.75 Å and 4 Ti at 3.00 Å [cuboctahedron]", "Ti2": "4 Zn at 2.76 Å, 4 Hf at 3.00 Å and 4 Ti at 3.00 Å [cuboctahedron]", "Zn": "8 Ti (4 at 2.75 and 4 at 2.76 Å) and 4 Zn at 3.00 Å [cuboctahedron]"}, "shortest_distances_of_other_pairs_Å": {"Hf–Zn": 3.88}, "lowest_mixture_of_other_formulas": [{"formula": "Ti2Zn", "space_group": "I4/mmm", "share_of_atoms": 0.75, "formation_energy_eV_per_atom": -0.18, "structure_is_from": "the Materials Project"}, {"formula": "Hf2Zn", "space_group": "I4/mmm", "share_of_atoms": 0.25, "formation_energy_eV_per_atom": -0.202, "structure_is_from": "the Materials Project"}], "energy_above_that_mixture_meV_per_atom": 53}, "structure": {"cell": {"a": 3.002, "c": 11.269}, "sites": [["Hf", "1a", 0, 0, 0], ["Ti", "1d", 0.5, 0.5, 0.5], ["Ti", "2h", 0.5, 0.5, 0.1881], ["Zn", "2g", 0, 0, 0.3444]], "relaxed_in": "r²SCAN", "before_relaxation": {"source": "a calculated one from the Alexandria database", "space_group": "P4/mmm", "cell": {"a": 3.036, "c": 11.124}, "sites": [["Hf", "1a", 0, 0, 0], ["Ti", "1d", 0.5, 0.5, 0.5], ["Ti", "2h", 0.5, 0.5, 0.1878], ["Zn", "2g", 0, 0, 0.3454]]}}, "notes_on_the_results": {"notes": ["DFT reaches this structure both by itself and after a learned potential has taken the relaxation's first steps. No distortion of lower symmetry was looked for, except any that an order of spins or orbitals brings, so the crystal may be unstable against one.", "Another structure of this formula, one from OQMD in space group P4mm, lies 41 meV per atom below the crystal. That structure has a formation energy of −0.174 eV per atom and 16.9 Å³ per atom, and is listed with 6 atoms in its primitive cell. On its own mesh of k-points, that structure's gap is zero in r²SCAN.", "The magnetic order is undecided, since the lowest states are too close to rank with confidence."]}, "run_times": {"relaxation_and_ground_state": ["The learned potential PET-MAD, first guess at the structure, which DFT may not use (6 atoms): 19 s on 4 vCPUs (Intel Xeon).", "r²SCAN single point, 32 runs: from 5 s (6 atoms, 324 k-points, light settings) to 74 s (12 atoms, 200 k-points, spin-polarised, light settings) on 4 vCPUs (Intel Xeon), summing to 15 min.", "r²SCAN single point, 8 runs (spin-polarised): from 25 s (12 atoms, 576 k-points) to 3.0 min (24 atoms, 288 k-points) on 16 vCPUs (Intel Xeon), summing to 7.0 min.", "r²SCAN relaxation, 2 runs (6 atoms): 17 s (392 k-points, 7 steps) and 25 s (243 k-points, spin-polarised, 6 steps) on 4 vCPUs (Intel Xeon).", "r²SCAN relaxation, 7 runs: from 15 s (6 atoms, 864 k-points, 5 steps) to 1.9 min (12 atoms, 432 k-points, spin-polarised, 7 steps) on 16 vCPUs (Intel Xeon), summing to 5.7 min.", "r²SCAN single point, 2 runs (12 atoms, 144 k-points, spin-polarised, light settings): 78 to 91 s each on 4 vCPUs (Intel Xeon).", "r²SCAN single point with band energies (6 atoms, 864 k-points, bands at 207 k-points, spin-polarised): 14 s on 16 vCPUs (Intel Xeon).", "r²SCAN single point with density of states (6 atoms, 200 k-points, 1,600-point k-mesh for the density of states, spin-polarised): 34 s on 4 vCPUs (Intel Xeon).", "r²SCAN+SOC single point with density of states (6 atoms, 200 k-points, 1,600-point k-mesh for the density of states): 43 s on 16 vCPUs (Intel Xeon).", "Together these used 4.9 vCPU-hours."]}}